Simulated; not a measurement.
{"formula": "Sc3CuSi2", "space_group": "Pnma", "property": "plasma frequency and Fermi velocity", "method": {"name": "r²SCAN", "program": "The DFT code and BoltzTraP2 26.3.1", "known_error": "In our tests on 28 metals, its plasma frequencies missed the measured ones by 13% in the median and were mostly too high, most of all in the magnets Fe and FeSn, at 1.7 and 2.6 times the measured."}, "notes": ["BoltzTraP2 interpolated the bands from 575 irreducible k-points. The sums over the Fermi surface are at 300 K, without spin–orbit coupling. The plasma frequency is Drude's, unscreened. All electrons are taken to have one mean free path λ, which isn't calculated. Correlations that make electrons heavier are left out."], "values": {"plasma_frequency_eV": 1.87, "rms_fermi_velocity_1e5_m_per_s": 2.09, "resistivity_times_mean_free_path_1e-16_ohm_m2": 31.1, "lowest_plasma_frequency_eV": 1.78, "highest_plasma_frequency_eV": 1.93, "resistivity_times_mean_free_path_along_best_axis_1e-16_ohm_m2": 26.8, "resistivity_times_mean_free_path_along_worst_axis_1e-16_ohm_m2": 36.0}, "structure": {"cell": {"a": 10.612, "b": 3.968, "c": 10.482}, "sites": [["Sc", "4c", 0.0544, 0.25, 0.1204], ["Sc", "4c", 0.212, 0.25, 0.8037], ["Sc", "4c", 0.3734, 0.25, 0.0655], ["Cu", "4c", 0.1317, 0.25, 0.3638], ["Si", "4c", 0.3085, 0.25, 0.5019], ["Si", "4c", 0.4804, 0.25, 0.814]], "relaxed_in": "r²SCAN", "starting_structure": "a calculated one from the Alexandria database"}, "ground_state": {"method": "r²SCAN", "program": "dft", "energy_above_hull_meV_per_atom": 30, "magnetic_order": "none"}, "notes_on_the_results": {"notes": ["The plasma frequency is 1.93 eV along b, 1.89 along a and 1.78 along c, with a root mean square of 1.87. On their own k-mesh, these sums have 0.56 states per eV and atom at the Fermi level.", "The resistivity times λ is 26.8 × 10⁻¹⁶ Ω m² along b, 31.8 along a and 36.0 along c, with a harmonic mean of 31.1."]}, "run_times": {"this_property": ["r²SCAN single point with band energies, 7 runs (24 atoms, 96 k-points): from 19 s (bands at 48 k-points) to 77 s (bands at 575 k-points) on 16 vCPUs (AMD EPYC), summing to 5.8 min.", "BoltzTraP2, band interpolation and Boltzmann transport, 4 runs (24 atoms, 14 bands): from 3 s (48 irreducible k-points) to 4 s (575 irreducible k-points) on 4 vCPUs (Intel Xeon), summing to 13 s.", "Together these used 93 vCPU-minutes."]}}